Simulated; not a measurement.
{"formula": "HfPt", "space_group": "Cmcm", "property": "relaxed structure and ground state", "method": {"name": "AM05", "program": "VASP 6.6.1", "in_general": "The crystal is relaxed with density functional theory in VASP, a plane-wave PAW code, using AM05, a GGA functional, with spin. DFT starts from a learned potential's guess (PET-MAD or PET-OMat) where that lies near the starting structure, and from the starting structure too where the guess goes far. A few collinear magnetic orders are tried wherever a moment survives, and the relaxation keeps the starting symmetry unless such an order lowers it. All this is at 0 K, for perfectly ordered crystals, without zero-point energy, spin–orbit coupling, a Hubbard U or long-range dispersion forces. VASP gives the energies, forces and stresses, and our own optimiser moves the atoms and the cell, with the stress corrected for the finite cutoff."}, "structure": {"cell": {"a": 3.334, "b": 10.223, "c": 4.267}, "sites": [["Hf", "4c", 0, 0.1426, 0.25], ["Pt", "4c", 0, 0.4085, 0.25]], "relaxed_in": "AM05", "starting_structure": "a calculated one from the Materials Project", "before_relaxation": {"space_group": "Cmcm", "cell": {"a": 3.37, "b": 10.32, "c": 4.263}, "sites": [["Hf", "4c", 0, 0.1423, 0.25], ["Pt", "4c", 0, 0.4069, 0.25]]}}, "values": {"volume_Å3_per_atom": 18.18, "density_g_per_cm3": 17.06, "formation_energy_eV_per_atom": -1.101, "band_gap_eV": 0.0, "magnetic_order": "none"}, "notes_on_the_results": {"notes": ["Relaxed HfPt: space group Cmcm, 4 atoms in the primitive cell, 18.18 Å³ per atom, 17.06 g/cm³", "Neighbours: Hf has 7 Pt (1 at 2.72, 4 at 2.76 and 2 at 2.92 Å) and 6 Hf (2 at 3.33 and 4 at 3.49 Å). Pt has 7 Hf (1 at 2.72, 4 at 2.76 and 2 at 2.92 Å) and 2 Pt at 2.84 Å.", "Formation energy: −1.101 eV per atom, from hcp Hf (space group P6_3/mmc) and fcc Pt (space group Fm-3m).", "Magnetism: no moments. No lower state came from starting with parallel spins.", "Band gap (AM05): none, so it is a metal. The density of states at the Fermi level, averaged over about 0.1 eV, is 0.44 per eV per atom."]}, "run_times": {"this_calculation": ["VASP, AM05 single point, 3 runs (4 atoms, light settings): from 24 s (72 k-points, spin-polarised) to 39 s (320 k-points, spin-polarised) on 16 vCPUs (AMD EPYC), summing to 92 s.", "The learned potential PET-OMat, finite-difference Hessian to precondition DFT's relaxation, 2 runs (4 atoms): 12 to 13 s each on 4 vCPUs (AMD EPYC).", "VASP, AM05 relaxation, 2 runs (4 atoms, 3 steps): 78 s (240 k-points) and 3.1 min (1,536 k-points) on 16 vCPUs (AMD EPYC).", "VASP, AM05 single point with band energies (4 atoms, 576 k-points, bands at 261 k-points): 57 s on 16 vCPUs (AMD EPYC).", "Together these used 1.9 vCPU-hours."]}}